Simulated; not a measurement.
{"formula": "Ba2CoPdN", "space_group": "P4/mmm", "property": "electric field gradients and quadrupole couplings", "method": {"name": "r²SCAN", "program": "dft", "known_error": "In our tests on 74 crystals, none a known magnet or with a U, 83 quadrupole couplings lay typically 10% from the measured ones, but small ones can be far off, and in four salts with nearly degenerate d orbitals Fe's Mössbauer splittings were mostly 1.6 to 3 times too large."}, "notes": ["The gradients are for atoms at rest. Vzz is the tensor's principal value of largest size. A coupling is the size of eQVzz/h, for the isotope's tabulated quadrupole moment Q (Stone, IAEA, INDC(NDS)-0833, 2021).", "The gradients are those of the magnetic state, whose order, uneven filling of the orbitals or slight distortion can give a site a gradient or an asymmetry that the structure's symmetry forbids. Where it makes a site's atoms differ, the largest is given. An NQR line leaves out the hyperfine field of that order, which would split it.", "The remaining notes are on the crystal's structure and ground state.", "r²SCAN can give a metal moments that are too large, or that the real one lacks, and can choose the wrong order."], "caution": "Some of these results are doubtful; see the notes after them.", "values": {"sites": {"Ba": {"Vzz_1e21_V_per_m2": -21.9, "asymmetry": 0.95, "isotope": "137Ba", "quadrupole_coupling_size_MHz": 125, "highest_NQR_line_MHz": 71.3}, "Co": {"Vzz_1e21_V_per_m2": -1.79, "asymmetry": 0.0, "Vzz_axis": "along c (towards a neighbouring N)", "isotope": "59Co", "quadrupole_coupling_size_MHz": 18.2, "highest_NQR_line_MHz": 3.9}, "Pd": {"Vzz_1e21_V_per_m2": null}, "N": {"Vzz_1e21_V_per_m2": -2.44, "asymmetry": 0.02, "isotope": "14N", "quadrupole_coupling_size_MHz": 1.21, "highest_NQR_line_MHz": 0.911}}}, "structure": {"cell": {"a": 5.721, "c": 3.559}, "sites": [["Ba", "2e", 0, 0.5, 0.5], ["Co", "1a", 0, 0, 0], ["Pd", "1c", 0.5, 0.5, 0], ["N", "1b", 0, 0, 0.5]], "relaxed_in": "r²SCAN", "starting_structure": "a calculated one from the Alexandria database"}, "ground_state": {"method": "r²SCAN", "program": "dft", "energy_above_hull_meV_per_atom": 60, "magnetic_order": "antiferromagnetic"}, "notes_on_the_results": {"notes": ["In 10²¹ V/m², Vzz comes out as −5.44 (asymmetry 0.02) at Pd. That isn't given as a value, since it's what is left of large parts that cancel, on which our codes have disagreed.", "By Löwdin's projections, Co's d orbitals hold 7.65 electrons, and dxy + dx²−y² − (dxz + dyz)/2 − dz² is +0.93, with z along the axis of Vzz. These counts move charge from anions to cations, so they compare only between sites with like neighbours, and to about 0.03 electron. A positive imbalance makes Vzz more positive, but uneven p orbitals, which aren't counted, often outweigh it.", "At Ba and N, a coarser mesh of k-points may change the gradient by up to a quarter, or by 0.04 × 10²¹ V/m² where it is small.", "Where the asymmetry is near 1, Vzz's sign and axis say little."]}, "run_times": {"this_property": ["r²SCAN single point with electric field gradients, 2 runs (10 atoms, spin-polarised): 38 s (768 k-points) and 58 s (1,728 k-points) on 16 vCPUs (AMD EPYC).", "r²SCAN single point (10 atoms, 360 k-points, spin-polarised): 21 s on 16 vCPUs (AMD EPYC).", "Together these used 31 vCPU-minutes."]}}